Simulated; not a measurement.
{"formula": "Mn2RuIr9", "space_group": "P4/mmm", "property": "plasma frequency and Fermi velocity", "method": {"name": "r²SCAN", "program": "The DFT code and BoltzTraP2 26.3.1", "known_error": "In our tests on 28 metals, its plasma frequencies missed the measured ones by 13% in the median and were mostly too high, most of all in the magnets Fe and FeSn, at 1.7 and 2.6 times the measured."}, "notes": ["BoltzTraP2 interpolated the bands from 767 irreducible k-points. The sums over the Fermi surface are at 300 K, without spin–orbit coupling. The plasma frequency is Drude's, unscreened. All electrons are taken to have one mean free path λ, which isn't calculated. Correlations that make electrons heavier are left out.", "These are the figures of the magnetic order that is given, and can change much with that order.", "The remaining notes are on the crystal's structure and ground state.", "r²SCAN can give a metal moments that are too large, or that the real one lacks, and can choose the wrong order."], "structure": {"cell": {"a": 3.819, "c": 11.497}, "sites": [["Mn", "2g", 0, 0, 0.3354], ["Ru", "1a", 0, 0, 0], ["Ir", "1c", 0.5, 0.5, 0], ["Ir", "2e", 0, 0.5, 0.5], ["Ir", "2h", 0.5, 0.5, 0.333], ["Ir", "4i", 0, 0.5, 0.165]], "relaxed_in": "r²SCAN", "starting_structure": "a calculated one from the Alexandria database"}, "values": {"plasma_frequency_eV": 4.89, "rms_fermi_velocity_1e5_m_per_s": 4.16, "resistivity_times_mean_free_path_1e-16_ohm_m2": 9.09, "lowest_plasma_frequency_eV": 3.23, "highest_plasma_frequency_eV": 5.54, "resistivity_times_mean_free_path_along_best_axis_1e-16_ohm_m2": 7.21, "resistivity_times_mean_free_path_along_worst_axis_1e-16_ohm_m2": 19.0}, "ground_state": {"method": "r²SCAN", "program": "dft", "energy_above_hull_meV_per_atom": 4, "magnetic_order": "antiferromagnetic"}, "notes_on_the_results": {"notes": ["The plasma frequency is 5.54 eV in the ab plane and 3.23 along c, with a root mean square of 4.89. On their own k-mesh, these sums have 0.74 states per eV and atom at the Fermi level.", "The resistivity times λ is 7.21 × 10⁻¹⁶ Ω m² in the ab plane and 19.0 along c, with a harmonic mean of 9.09."]}, "run_times": {"this_property": ["r²SCAN single point with band energies, 8 runs (12 atoms, 486 k-points, spin-polarised): from 28 s (bands at 56 k-points) to 94 s (bands at 320 k-points) on 16 vCPUs (AMD EPYC), summing to 9.0 min.", "BoltzTraP2, band interpolation and Boltzmann transport, 4 runs (12 atoms, 28 bands): from 8 s (56 irreducible k-points) to 15 s (767 irreducible k-points) on 4 vCPUs (AMD EPYC), summing to 44 s.", "Together these used 2.5 vCPU-hours."]}}